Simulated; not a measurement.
{"formula": "BaCaMg6", "space_group": "Amm2", "property": "orbital make-up of the electronic states", "method": {"name": "r²SCAN, with Löwdin's projections of the states", "program": "our DFT code", "known_error": "In our tests on 61 crystals, our DFT code and VASP agreed within 0.05 eV on a centre and 1 point on a share nine times in ten, but another choice of orbitals often changes a share by 10 to 60% of itself, and typically moves a centre by 0.1 eV, or by 0.3 for an early metal's d and 0.7 for a metal's p."}, "notes": ["Our DFT code projects the states on free atoms' orbitals, made orthogonal by Löwdin's method, and our own script averages over energy, so counts and shares are approximate.", "A shell's centre is the mean energy of the middle 80% of its filled states, over all its element's atoms, and its marks are the means around their 10% and 90% points. Its count includes its share of the bonds, so a formally empty shell has one too.", "Energies are from the Fermi level, and states are counted down to −17 eV. A shell may have gaps between its marks, so its centre is a mean and needn't be a level. Weight in a distant band can pull a mark far out, and the centre too.", "Densities of states are of both spins, and are converged to about 5%, except beside narrow peaks and in dips. Those at the Fermi level are averaged over about 0.1 eV, so beside a steep edge they take in its tail.", "The empty d shells of Ba and Ca are projected on for the shares, and not for the counts.", "The d shells of Ba and Ca are wide enough to take in part of the neighbours' states, so their weight at the Fermi level can be too high.", "These states are calculated without spin–orbit coupling, which would split Ba 5p."], "caution": "Some of these results are doubtful; see the notes after them.", "values": {"filled_shells": {"Ba 5p": {"electrons_per_atom": 6.0, "centre_eV": -13.72, "lower_mark_eV": -13.8, "upper_mark_eV": -13.7}}, "states_at_the_fermi_level_per_eV_per_atom": 0.61, "mean_states_per_eV_per_atom_in_ranges_from_the_fermi_level": {"−1.5 to 0 eV": 0.54, "−0.3 to 0 eV": 0.72, "0 to 0.3 eV": 0.61, "0 to 1.5 eV": 0.62}, "shares_at_the_fermi_level_percent": {"Ba 5d": 29, "Ca 3d": 15, "the rest": 56}, "states_at_the_fermi_level_per_eV_per_atom_of_its_element": {"Ba 5d": 1.41, "Ca 3d": 0.72}}, "structure": {"cell": {"a": 5.313, "b": 7.578, "c": 11.922}, "sites": [["Ba", "2a", 0, 0, 0], ["Ca", "2b", 0.5, 0, 0.2901], ["Mg", "2a", 0, 0, 0.4783], ["Mg", "2b", 0.5, 0, 0.7997], ["Mg", "4d", 0, 0.2047, 0.7288], ["Mg", "4e", 0.5, 0.204, 0.5583]], "relaxed_in": "r²SCAN", "starting_structure": "a calculated one from the Alexandria database"}, "ground_state": {"method": "r²SCAN", "program": "our DFT code", "energy_above_hull_meV_per_atom": 118, "magnetic_order": "none"}, "notes_on_the_results": {"notes": ["Within 1.5 eV of the Fermi level the density of states, per eV and atom and averaged over about 0.1 eV, is highest (0.75) at −0.20 eV. Within 1.5 eV of the Fermi level it is lowest (0.38) at −1.25 eV.", "The rest of the states lies in shells that aren't named, such as most elements' outer s, or in no orbital, as between the atoms. At the Fermi level it is so large that the named shells are a poor description. Most metals' empty p shells aren't projected on, so their neighbours' counts and shares take in part of that weight."]}, "run_times": {"this_property": ["Our DFT code, r²SCAN single point with density of states, 2 runs (8 atoms, 252 k-points, 1,573-point k-mesh for the density of states): 34 to 58 s each on 16 vCPUs (Intel Xeon).", "Of these, the runs added for the analysis of the shells (methods run: r²SCAN) used 9.1 vCPU-minutes.", "Of these, the runs added for the analysis of the Fermi level (methods run: r²SCAN) used 15 vCPU-minutes.", "A calculation may also rest on runs that weren't added for it."]}}